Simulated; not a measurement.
{"compound": "Hf(C6H6NO)2(NMe2)2", "formula": "C16H24HfN4O2", "g_per_mol": 482.9, "ligands_with_charges_guessed_from_their_bond_lengths": {"C6H6NO": "Cc1cccc([O-])n1, bound by 1 N and 1 O in the start", "NMe2": "C[N-]C, bound by 1 N in the start"}, "crystal": "This packing is hypothetical. The start is the measured structure of Ti(C6H6NO)2(NMe2)2 (at 100 K, Gilmour et al., 2015, doi:10.1039/c5dt01162k; COD 7035135), with its Ti replaced by Hf. A real crystal of the compound, if there is one, may pack or join in another way, which would probably make it less volatile. As it's used here, it's in P-1 and is made of molecules, with 2 C16H24HfN4O2 in a primitive cell.", "method": "Plane-wave PAW DFT in VASP 6.6.1, at 520 eV, without spin–orbit coupling. rev-vdW-DF2 relaxed the crystal, with its cell and in its starting symmetry unless a mode at Γ proved clearly unstable, and the free molecule. r²SCAN-D4, r²SCAN+rVV10 and, in all but the dearest crystals, PBE0-D4 are single points on those structures. The compound is taken to stay this crystal and to evaporate whole: melting, other crystal forms, the loss of a ligand and decomposition weren't calculated, so a value doesn't show that it can be sublimed. Each molecule is in a cube that keeps it over 9 Å from its images, with a dipole correction. The crystal's k-mesh is 2×2×2 for its energies, in a primitive cell of 9.0×9.4×12.2 Å. PBE0's exact exchange is cut off at 7 Å in both phases. No larger or smaller molecule was tried in the vapour. Its vibrations weren't calculated, so it has no vapour pressure, and the crystal's stability is untested.", "known_errors": ["In a check against measurements, rev-vdW-DF2 met our marks for enthalpies and temperatures, but missed our mark for changes between like compounds. They're mostly halides, carbonyls, cyclopentadienyls and β-diketonates, with no amide or alkoxide. Some vibrations, single points and gases' shapes were redone after its first scores.", "On 69 measured crystals the enthalpy's mean error was 13% in rev-vdW-DF2, 13% in r²SCAN-D4, 19% in r²SCAN+rVV10 and 11% in PBE0-D4, with biases of +8%, +3%, +17% and +3%. Part of that is the measurements', as two of one compound differ by 13% on average, in the 39 that have several. In rev-vdW-DF2 the change between 92 like pairs was off by 14 kJ/mol (81% of its mean size), with the right sign in 40 of the 53 changes of 10 kJ/mol or more.", "On 29, the kelvins at which a measured pressure is reached were off by 8%, 12%, 8% and 12%, in that order of methods, and the pressures by a mean 1.0, 1.6, 1.0 and 1.7 powers of ten. For the 16 metal-organics, hypothetical packings included, log10 of the calculated pressure over the measured one averaged +1.2, +1.9, +0.1 and +2.4, and 9 M(acac)3's entropies of sublimation were 12 to 20% too high, which r²SCAN+rVV10's high enthalpies offset.", "Hypothetical packings were off by 24% in 25 enthalpies and 15% in 6 temperatures, in rev-vdW-DF2. The worst temperature, ZrBr4's, was off by -44%.", "A second DFT program, our DFT code, repeated 44 early crystals' static energies on the same structures. It differed by a mean 1.5% in r²SCAN+rVV10, but was always lower in rev-vdW-DF2: by 4 to 7% for compounds with carbon, and by up to 18% for halides.", "In small crystals, 680 eV (six tested) or finer grids (five) moved the static energies by 0.6% at most. Another 3 Å on the least vacuum and the mesh's least repeat (eleven) moved them by up to 0.3%, or 2% in SbI3. A larger cell for the vibrations moved six crystals' entropies by up to 1.6%, and their lowest optical modes by up to 7%, but in 39 whose first cell had forces of over 0.04 eV/Å it moved the entropy by up to 6%, and in 17 of those a low mode by 10 to 58%. ", "For a random 30 early molecules of over 35 atoms, a longer search of the gas's shapes, from another seed, gained at most 0.6 kJ/mol (0.3% of the static energy). "], "spin": {"net_unpaired_electrons": "0", "about": "No other spin of the crystal's own molecule was calculated."}, "sublimation": [{"change": "Hf(C6H6NO)2(NMe2)2, crystal → Hf(C6H6NO)2(NMe2)2, gas", "static_energy_kJ_per_mol": {"rev-vdW-DF2": 132.4, "r²SCAN-D4": 121.8, "r²SCAN+rVV10": 140.0, "PBE0-D4": 116.0, "range": "24.0 kJ/mol, 19% of their mean size"}, "enthalpy_at_298_K_kJ_per_mol_guessed_as_2RT_less": {"rev-vdW-DF2": 127.4, "r²SCAN-D4": 116.9, "r²SCAN+rVV10": 135.1, "PBE0-D4": 111.0, "range": "24.1 kJ/mol, 20% of their mean size"}}], "parts_of_the_first_static_energy_kJ_per_mol": {"parting_the_rigid_molecules_in_rev-vdW-DF2": 138.9, "their_relaxing_in_the_gas_in_rev-vdW-DF2": -6.5, "the_D4_term_of_r²SCAN-D4": 78.7, "the_D4_term_of_PBE0-D4": 129.5}, "in_rev-vdW-DF2": {"mean_bonds_Å": {"relaxed_crystal": {"Hf–O": 2.131, "Hf–N": 2.202}, "gas": {"Hf–O": 2.128, "Hf–N": 2.199}}, "crystal": {"density_g_per_cm3": 1.801, "short_contacts_between_molecules_Å": {"C···H": 2.54, "O···H": 2.42, "H···H": 2.26}, "space_group": "P-1", "hall_symbol": "-P 1", "cell_Å_and_degrees": [9.033, 9.423, 12.196, 84.253, 76.549, 61.887], "fractional_sites": "Hf 0.2179 0.3669 0.7245; O 0.9557 0.4506 0.8065; O 0.4591 0.1672 0.6588; N 0.2109 0.4765 0.5728; N 0.2705 0.5068 0.8121; N 0.0678 0.2281 0.7015; N 0.3320 0.1304 0.8324; C 0.9139 0.0896 0.6809; C 0.4397 0.8811 0.9286; C 0.7671 0.2046 0.7510; C 0.5825 0.8152 0.8391; C 0.0650 0.1042 0.6572; C 0.3142 0.0397 0.9228; C 0.7719 0.3304 0.7980; C 0.5969 0.9064 0.7443; C 0.2292 0.9888 0.5837; C 0.1536 0.1148 0.0122; C 0.3257 0.4260 0.4633; C 0.0675 0.6369 0.5704; C 0.2648 0.4917 0.9325; C 0.3046 0.6399 0.7672; C 0.9274 0.3385 0.7707; C 0.4667 0.0658 0.7431; H 0.9107 0.9902 0.6444; H 0.4253 0.8099 0.0028; H 0.6472 0.1968 0.7676; H 0.6835 0.6916 0.8430; H 0.6599 0.4216 0.8528; H 0.7033 0.8582 0.6716; H 0.2105 0.9082 0.5355; H 0.3235 0.9141 0.6357; H 0.2880 0.0536 0.5247; H 0.1307 0.2322 0.0408; H 0.1587 0.0361 0.0857; H 0.0416 0.1368 0.9780; H 0.2583 0.4247 0.3983; H 0.4314 0.3044 0.4684; H 0.3815 0.5093 0.4330; H 0.1136 0.7262 0.5370; H 0.9887 0.6766 0.6562; H 0.9827 0.6405 0.5160; H 0.3916 0.4595 0.9517; H 0.2283 0.3981 0.9689; H 0.1711 0.6054 0.9785; H 0.2050 0.7559 0.8094; H 0.3079 0.6518 0.6761; H 0.4297 0.6228 0.7800"}, "gas": {"Hf(C6H6NO)2(NMe2)2": {"search": "The learned potential OrbMol-v2 relaxed 24 shaken starts, with any groups turned, and no other isomer tried. DFT relaxed the shape that it has in the crystal's start, and the potential's lowest. They ended within 0.3 kJ/mol.", "ligand_atoms_at_bonding_distance": "Hf has 4 N and 2 O", "dipole_D": 3.7, "structure_Å": "Hf 0.031 -0.682 0.412; O -1.154 -1.076 -1.311; O 1.170 0.736 1.516; N -1.054 -1.239 2.047; N 1.213 -2.314 0.099; N -1.505 0.925 -0.378; N 1.425 0.862 -0.701; C -2.953 2.570 -1.296; C 2.724 2.530 -1.784; C -3.284 1.691 -2.337; C 3.071 3.065 -0.535; C -2.047 2.159 -0.320; C 1.886 1.417 -1.840; C -2.716 0.427 -2.405; C 2.584 2.502 0.636; C -1.618 3.035 0.819; C 1.447 0.789 -3.128; C -1.399 -0.401 3.180; C -1.623 -2.573 2.162; C 1.873 -2.996 1.202; C 1.547 -2.905 -1.184; C -1.808 0.070 -1.391; C 1.743 1.381 0.515; H -3.394 3.566 -1.243; H 3.100 2.973 -2.707; H -3.995 2.006 -3.104; H 3.729 3.935 -0.484; H -2.944 -0.282 -3.201; H 2.827 2.892 1.624; H -0.533 3.220 0.775; H -1.819 2.542 1.782; H -2.141 4.001 0.797; H 1.718 -0.278 -3.149; H 1.903 1.289 -3.992; H 0.350 0.842 -3.228; H -2.493 -0.230 3.249; H -0.897 0.576 3.104; H -1.082 -0.868 4.136; H -1.285 -3.079 3.090; H -1.324 -3.199 1.305; H -2.732 -2.543 2.188; H 1.606 -4.073 1.229; H 1.582 -2.549 2.166; H 2.977 -2.933 1.119; H 2.630 -2.814 -1.411; H 0.980 -2.418 -1.992; H 1.300 -3.986 -1.205"}}}, "run_times": ["r²SCAN single point on a molecule, to choose its spin, in VASP (47 atoms): 66 s on 16 vCPUs (AMD EPYC).", "rev-vdW-DF2 relaxation of a crystal and its cell in VASP (94 atoms): 2,108 s on 16 vCPUs (AMD EPYC).", "single points on a crystal, up to r²SCAN+rVV10, in VASP (94 atoms): 406 s on 16 vCPUs (AMD EPYC).", "single points on a crystal, up to PBE0, in VASP (94 atoms): 3,729 s on 16 vCPUs (AMD EPYC).", "rev-vdW-DF2 single point on a molecule in its crystal's shape, in VASP (47 atoms): 121 s on 16 vCPUs (Intel Xeon).", "a search of a molecule's shapes, with the learned potential OrbMol-v2 (47 atoms): 220 s on 8 vCPUs (AMD EPYC).", "rev-vdW-DF2 relaxation of a molecule in VASP, 2 runs (47 atoms): 999 to 2,455 s each on 16 vCPUs (AMD EPYC).", "single points on a molecule, up to r²SCAN+rVV10, in VASP (47 atoms): 415 s on 16 vCPUs (AMD EPYC).", "single points on a molecule, up to PBE0, in VASP (47 atoms): 236 s on 16 vCPUs (AMD EPYC)."]}